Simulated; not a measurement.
{"formula": "Mg30ZnMnO32", "space_group": "P4/mmm", "property": "effective masses", "method": {"name": "r²SCAN+U without spin–orbit coupling or phonons, as the bare bands' conductivity masses, averaged over each edge's carriers at 300 K", "program": "The DFT code and BoltzTraP2 26.3.1"}, "notes": ["A carrier's mass is the harmonic mean over directions.", "The distance to the next band is the least at one k-point, among the states within 0.1 eV of the edge.", "A density-of-states mass is that of one band with both spins which would hold as many carriers.", "The moments are held in their order, which a real crystal may have lost at 300 K. Another order, even of nearly the same energy, can halve or double a heavy mass.", "The calculated cell is nearly 32 copies of a smaller one. That folds the bands, so the next band can be the same one, brought from another wavevector.", "These masses can depend strongly on the U, and with the same U two codes differed by a quarter in one of our tests. Real carriers in such a crystal may hop as small polarons, which are left out.", "The remaining notes are on the crystal's structure and ground state.", "In our tests on oxides of divalent Mn or Ni, the gap in r²SCAN with a U was mostly too narrow, by up to 1.8 eV.", "r²SCAN+U can choose the wrong magnetic order, or give one to a crystal that really has none."], "caution": "Some of these results are doubtful; see the notes after them.", "values": {"electron_mass_mₑ": 0.38, "electron_masses_by_direction_mₑ": {"in the ab plane": 0.37, "along c": 0.38}, "electron_density_of_states_mass_mₑ": 0.24, "effective_density_of_conduction_states_at_300_K_per_cm3": 3e+18, "distance_to_the_next_conduction_band_of_its_spin_eV": 1.07, "distance_to_the_conduction_bottom_of_the_other_spin_eV": 0.07, "hole_mass_mₑ": 33, "hole_masses_by_direction_mₑ": {"in the ab plane": 30, "along c": 39}, "hole_density_of_states_mass_mₑ": 12, "effective_density_of_valence_states_at_300_K_per_cm3": 1e+21, "distance_to_the_next_valence_band_of_its_spin_eV": 0.0, "distance_to_the_valence_top_of_the_other_spin_eV": 1.68}, "structure": {"cell": {"a": 8.431, "c": 8.433}, "sites": [["Mg", "1a", 0, 0, 0], ["Mg", "1c", 0.5, 0.5, 0], ["Mg", "2e", 0, 0.5, 0.5], ["Mg", "2f", 0, 0.5, 0], ["Mg", "4j", 0.2499, 0.2499, 0], ["Mg", "4k", 0.2489, 0.2489, 0.5], ["Mg", "8s", 0.2498, 0, 0.25], ["Mg", "8t", 0.2489, 0.5, 0.2491], ["Zn", "1b", 0, 0, 0.5], ["Mn", "1d", 0.5, 0.5, 0.5], ["O", "2g", 0, 0, 0.2468], ["O", "2h", 0.5, 0.5, 0.2434], ["O", "4i", 0, 0.5, 0.249], ["O", "4l", 0.2499, 0, 0], ["O", "4m", 0.2519, 0, 0.5], ["O", "4n", 0.2492, 0.5, 0], ["O", "4o", 0.2436, 0.5, 0.5], ["O", "8r", 0.25, 0.25, 0.2504]], "relaxed_in": "r²SCAN+U (U = 1.7 eV on Mn)", "starting_structure": "a calculated one from the Materials Project"}, "ground_state": {"method": "r²SCAN+U", "program": "dft", "energy_above_hull_meV_per_atom": 7, "magnetic_order": "ferromagnetic", "kind_of_order_is_decided_in_this_method": false}, "notes_on_the_results": {"notes": ["The remaining notes are on the crystal's structure and ground state.", "The magnetic order is undecided, since the lowest states are too close to rank with confidence. The spins lie 8.4 Å or more apart and hardly couple, so they would be paramagnetic at all but the lowest temperatures."], "on_the_method": {"known_error": "We have no test on magnets or on bands as narrow as its holes', whose masses depend strongly on the functional and the U, and whose real carriers often hop as small polarons."}}, "run_times": {"this_property": ["r²SCAN+U single point with band energies, 8 runs (64 atoms, 150 k-points, spin-polarised): from 47 s (bands at 1 k-point) to 4.8 min (bands at 160 k-points) on 16 vCPUs (AMD EPYC), summing to 22 min.", "BoltzTraP2, band interpolation and Boltzmann transport (64 atoms, 4 bands, 98 irreducible k-points): 2 s on 4 vCPUs (Intel Xeon).", "Together these used 5.8 vCPU-hours."]}}